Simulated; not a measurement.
{"formula": "Rb3KFe2O8", "space_group": "P-3m1", "property": "band gap", "method": {"name": "HSE06, without phonons or spin–orbit coupling", "program": "dft", "known_error": "In our tests on 44 magnetic insulators of 3d metals, HSE06 missed the measured gap, mostly an edge of absorption, by 0.7 eV on average, and was usually too wide."}, "notes": ["Excitations within a partly filled d shell can absorb light far below this gap.", "The remaining notes are on the crystal's structure and ground state.", "r²SCAN+U can choose the wrong magnetic order, or give one to a crystal that really has none."], "values": {"band_gap_eV": 3.59, "gap_type": "direct", "valence_top_at": "L", "conduction_bottom_at": "L", "least_direct_gap_eV": 3.59, "sizes_of_the_largest_moments_within_atomic_spheres_μB": {"Fe": 1.45}}, "structure": {"cell": {"a": 6.101, "c": 7.936}, "sites": [["Rb", "1a", 0, 0, 0], ["Rb", "2d", "1/3", "2/3", 0.3337], ["K", "1b", 0, 0, 0.5], ["Fe", "2d", "1/3", "2/3", 0.7843], ["O", "2d", "1/3", "2/3", 0.988], ["O", "6i", 0.1879, 0.8121, 0.7092]], "relaxed_in": "r²SCAN+U (U = 2.5 eV on Fe)", "starting_structure": "a calculated one, made by putting other elements into a structure from the Materials Project or the Crystallography Open Database and relaxing it with the learned potential PET-OMat"}, "ground_state": {"method": "r²SCAN+U", "program": "dft", "energy_above_hull_meV_per_atom": 77, "band_gap_eV": 2.2, "magnetic_order": "antiferromagnetic"}, "run_times": {"this_property": ["HSE06 single point with band energies (14 atoms, 36 k-points, bands at 3 k-points, spin-polarised): 1.9 min on 16 vCPUs (Intel Xeon)."]}}